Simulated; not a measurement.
{"formula": "ZrMn3Pd12", "space_group": "P4/mmm", "property": "orbital make-up of the electronic states", "method": {"name": "r²SCAN, with Löwdin's projections of the states", "program": "our DFT code", "known_error": "In our tests on 61 crystals, our DFT code and VASP agreed within 0.05 eV on a centre and 1 point on a share nine times in ten, but another choice of orbitals often changes a share by 10 to 60% of itself, and typically moves a centre by 0.1 eV, or by 0.3 for an early metal's d and 0.7 for a metal's p."}, "notes": ["Our DFT code projects the states on free atoms' orbitals, made orthogonal by Löwdin's method, and our own script averages over energy, so counts and shares are approximate.", "A shell's centre is the mean energy of the middle 80% of its filled states, over all its element's atoms, and its marks are the means around their 10% and 90% points. Its count includes its share of the bonds, so a formally empty shell has one too.", "Energies are from the Fermi level, and states are counted down to −12 eV, or −17 for Zr 4d. A shell may have gaps between its marks, so its centre is a mean and needn't be a level. Weight in a distant band can pull a mark far out, and the centre too.", "Densities of states are of both spins, and are converged to about 5%, except beside narrow peaks and in dips. Those at the Fermi level are averaged over about 0.1 eV, so beside a steep edge they take in its tail.", "The rest of the states lies in shells that aren't named, such as most elements' outer s, or in no orbital, as between the atoms. Most metals' empty p shells aren't projected on, so their neighbours' counts and shares take in part of that weight.", "The remaining notes are on the crystal's structure and ground state.", "r²SCAN can give a metal moments that are too large, or that the real one lacks, and can choose the wrong order."], "caution": "The crystal's structure or ground state is in some doubt; see the notes after the results.", "values": {"filled_shells": {"Zr 4d": {"electrons_per_atom": 2.8, "centre_eV": -3.13, "lower_mark_eV": -5.1, "upper_mark_eV": -0.6}, "Mn 3d": {"electrons_per_atom": 5.4, "centre_eV": -2.91, "lower_mark_eV": -4.6, "upper_mark_eV": -1.1}, "Pd 4d": {"electrons_per_atom": 9.3, "centre_eV": -2.75, "lower_mark_eV": -4.7, "upper_mark_eV": -0.8}}, "states_at_the_fermi_level_per_eV_per_atom": 0.62, "mean_states_per_eV_per_atom_in_ranges_from_the_fermi_level": {"−1.5 to 0 eV": 1.29, "−0.3 to 0 eV": 0.89, "0 to 0.3 eV": 0.45, "0 to 1.5 eV": 0.25}, "shares_at_the_fermi_level_percent": {"Pd 4d": 72, "Mn 3d": 6, "Zr 4d": 4, "the rest": 18}, "states_at_the_fermi_level_per_eV_per_atom_of_its_element": {"Zr 4d": 0.41, "Mn 3d": 0.19, "Pd 4d": 0.6}}, "structure": {"cell": {"a": 3.936, "c": 15.66}, "sites": [["Zr", "1a", 0, 0, 0], ["Mn", "1b", 0, 0, 0.5], ["Mn", "2g", 0, 0, 0.2549], ["Pd", "1c", 0.5, 0.5, 0], ["Pd", "1d", 0.5, 0.5, 0.5], ["Pd", "2h", 0.5, 0.5, 0.2526], ["Pd", "4i", 0, 0.5, 0.1281], ["Pd", "4i", 0, 0.5, 0.3771]], "relaxed_in": "r²SCAN", "starting_structure": "a calculated one from the Alexandria database"}, "ground_state": {"method": "r²SCAN", "program": "our DFT code", "energy_above_hull_meV_per_atom": 5, "magnetic_order": "antiferromagnetic", "kind_of_order_is_decided_in_this_method": false}, "notes_on_the_results": {"notes": ["Within 1.5 eV of the Fermi level the density of states, per eV and atom and averaged over about 0.1 eV, is highest (1.97) at the lower end of that range. Within 1.5 eV of the Fermi level it is lowest (0.12) at +1.30 eV.", "The remaining notes are on the crystal's structure and ground state.", "The magnetic order is undecided, since the lowest states are too close to rank with confidence."]}, "run_times": {"this_property": ["Our DFT code, r²SCAN single point with density of states (32 atoms, 243 k-points, 867-point k-mesh for the density of states, spin-polarised): 4.3 min on 16 vCPUs (Intel Xeon)."]}}